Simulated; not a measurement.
{"formula": "HfO2", "space_group": "Pca2_1", "property": "a dopant's or impurity's charge states, levels and formation energy", "of": {"defect": "In on Hf's site"}, "series": ["Guests on Hf's site in HfO2 (Pca2_1)", "In on Hf's site in different crystals"], "results": {"r²SCAN": {"method": {"name": "r²SCAN supercell at one k-point, searched from several starting structures in PBEsol, with more supplied afterwards, corrected for its size, and set against HSE06's band edges, with the energies of the states that are stable or nearly so from a larger supercell of 192 atoms", "program": "VASP 6.6.1 for the supercells and the alignment of the band edges, and our DFT code for the host's permittivities, gap in HSE06 and competing phases, with our own scripts for the search, the relaxations and the size correction", "known_error": "As it's run here, 23 levels of single acceptors were 0.20 eV from measured ones on average, or 48% of their mean depth, and mostly too deep. It gave no value for 1 more, which may be the harder ones. The tests of the method as it's run here weren't blind: the calculation, and our rules for which values count, were refined after results on those cases had been seen, though nothing was fitted to them. With earlier builds and no larger supercell, a blind test missed our pass mark on 15 acceptors, whose depths were 0.20 eV from measured ones on average (75% of the mean depth), and mostly too large. Localised holes have come out as much as 0.8 eV too deep, which for Zn in Ga₂O₃ was 108% of the measured depth. Formation energies were checked only for 8 interstitial 3d metals in Si, and were 0.43 eV (16%) from measured ones on average, and mostly too low.", "formation_energies": "They are VASP's, all lowered by 0.20 eV, which is our DFT code's difference from it on single points at a charge of −1, each with its own elements. That is because VASP's PAW files here are lighter. At a charge of −3 the shifted energy still lies about 0.13 eV below our DFT code's."}, "values": {"host_band_gap_in_HSE06_eV": 6.08, "stable_charges": [1, 0, -1], "further_charges_may_be_stable": true, "transition_levels": [{"charges": "+1/0", "rests_on": "the carrier's orbital in the distorted cell without it, which avoids self-interaction", "above_valence_band_eV": 0.71, "below_conduction_band_eV": 5.38}, {"charges": "0/-1", "rests_on": "the carrier's orbital in the distorted cell without it, which avoids self-interaction", "above_valence_band_eV": 0.82, "below_conduction_band_eV": 5.26, "kind": "hole localised at the defect"}], "formation_energy_with_fermi_level_at_valence_band_top_eV": {"+1": 1.29, "0": 2.0, "-1": 2.82}, "formation_energy_with_fermi_level_in_mid_gap_eV": -0.22, "growth_for_these_energies": {"favours_the_defect": "most", "chemical_potentials_from_elements_at_0_K_eV": {"In": -2.98, "Hf": -9.15}, "in_equilibrium_with": ["O₂ gas at 1000 K and 1 bar", "solid In₂O₃ from the Materials Project"]}, "unpaired_electrons": {"+1": 0, "0": 1, "-1": 0}, "capture_of_a_carrier": {"charge_before": 0, "captures": "electron", "zero_phonon_line_eV": 5.26, "relaxation_energy_eV": 1.1, "mean_phonon_energy_meV": 50, "huang_rhys_factor": 21.9, "classical_barrier_to_nonradiative_capture_eV": 3.94, "emission_peak_if_radiative_eV": 4.16, "emission_width_at_300_K_eV": 0.64}}, "bader_charges": {"method": "Bader's partition of r²SCAN's density in our DFT code, on VASP's structures and spins, in units of e. They are usually much smaller than formal charges.", "by_the_cell's_charge": {"+1": {"guest": 2.0, "atom_that_it_replaces": 2.74, "nearest_neighbours": [{"element": "O", "count": 6, "mean_charge": -1.35, "in_the_perfect_crystal": -1.37}]}, "−1": {"guest": 2.03, "atom_that_it_replaces": 2.74, "nearest_neighbours": [{"element": "O", "count": 7, "mean_charge": -1.35, "in_the_perfect_crystal": -1.37}]}, "−3": {"guest": 1.04, "atom_that_it_replaces": 2.74, "nearest_neighbours": [{"element": "O", "count": 6, "mean_charge": -1.35, "in_the_perfect_crystal": -1.37}]}}}, "second_code": {"method": "Our DFT code repeated the stable states in r²SCAN as single points on VASP's structures and spins, with its own PAW files and its own energies of the elements. It then searched each for a lower electronic state, with the spin free and the atoms held. The structures, the band edges, any change in a larger supercell and any hydrogen-like estimate are taken from the first calculation, so those aren't checked. For a localised carrier only the closed shell at its structure was repeated, since its energy is taken from that.", "levels_above_valence_band": {"(+1/0)": {"VASP_eV": 0.71, "dft_eV": 0.73, "difference_as_percent_of_the_gap": 0.4}, "(0/−1)": {"VASP_eV": 0.82, "dft_eV": 0.83, "difference_as_percent_of_the_gap": 0.1}}, "formation_energy_from_the_elements_in_mid_gap": {"VASP_eV": 6.15, "dft_eV": 5.95, "difference_as_percent": -3.3}, "search_by_charge": {"+1": "It found no state more than 0.05 eV lower.", "−1": "It found no state more than 0.05 eV lower.", "−3": "It found no state more than 0.05 eV lower."}}}, "HSE06": {"method": {"name": "HSE06 supercell at one k-point, with the atoms relaxed from where r²SCAN left them after a search in PBEsol, and from the structures that were supplied afterwards, and corrected for its size, with r²SCAN's changes of energy in a larger supercell of 192 atoms", "program": "Our DFT code, after the semilocal runs in VASP 6.6.1, with our own scripts for the search, the relaxations and the size correction", "known_error": "As it's run here, 22 levels of single acceptors were 0.12 eV from measured ones on average, or 29% of their mean depth. It gave no value for 2 more, which may be the harder ones. The tests of the method as it's run here weren't blind: the calculation, and our rules for which values count, were refined after results on those cases had been seen, though nothing was fitted to them. It usually binds a localised hole less deeply than the study in r²SCAN does."}, "values": {"host_band_gap_eV": 6.09, "stable_charges": null, "transition_levels": [{"charges": "+1/-1", "above_valence_band_eV": 0.94, "below_conduction_band_eV": 5.16}, {"charges": "-1/-3", "above_valence_band_eV": null, "below_conduction_band_eV": null}]}}, "DD-RSH-CAM": {"method": {"name": "DD-RSH-CAM supercell at one k-point, with the atoms relaxed from where r²SCAN left them after a search in PBEsol, and from the structures that were supplied afterwards, and corrected for its size, with r²SCAN's changes of energy in a larger supercell of 192 atoms", "program": "Our DFT code, after the semilocal runs in VASP 6.6.1, with our own scripts for the search, the relaxations and the size correction", "known_error": "As it's run here, 20 levels of single acceptors were 0.53 eV from measured ones on average, or 122% of their mean depth, and mostly too deep. We count that as a miss. It gave no value for 4 more, which may be the harder ones. The tests of the method as it's run here weren't blind: the calculation, and our rules for which values count, were refined after results on those cases had been seen, though nothing was fitted to them. Localised holes have come out over 1 eV too deep, which for Li in MgO is over 150% of the measured depth."}, "values": {"host_band_gap_eV": 7.12, "stable_charges": null, "transition_levels": [{"charges": "+1/-1", "above_valence_band_eV": 1.64, "below_conduction_band_eV": 5.48}, {"charges": "-1/-3", "above_valence_band_eV": null, "below_conduction_band_eV": null}]}}}, "formation_energy_from_the_elements_in_mid_gap": {"about": "The guest comes from its element at 0 K, and any atom that it replaces returns to its own, so no compound limits their chemical potentials. The Fermi level is in the middle of HSE06's gap, and each method has its own lowest charge there. The elements have r²SCAN's structures and magnetic orders in each method, but for weak moments and moves worth under 0.05 eV, and any change that r²SCAN found in a larger supercell is added in each. Unless it's noted otherwise, the r²SCAN and rev-vdW-DF2 values are VASP's, shifted by our DFT code's difference from it on single points in r²SCAN. The HSE06 value comes from the same code and supercells as its levels, with no dispersion forces. The rev-vdW-DF2 value comes from single points in VASP on r²SCAN's structures and spins, at each charge within 0.5 eV of the lowest in r²SCAN. HSE06's and rev-vdW-DF2's formation energies haven't been checked against measurements. HSE06's value rests on elemental Hf, and a hybrid is poorly suited to a metal with partly filled d bands. The shift of VASP's values is 0.20 eV downwards.", "r²SCAN": {"program": "VASP, shifted towards our DFT code", "charge": -1, "energy_eV": 5.95}, "HSE06": {"program": "our DFT code", "charge": -1, "energy_eV": 6.21, "by_charge_with_fermi_level_at_valence_band_top_eV": {"+1": 7.38, "−1": 9.25}}, "rev-vdW-DF2": {"program": "VASP, shifted towards our DFT code", "charge": -1, "energy_eV": 5.93}, "agreement": {"on_the_sign": "they agree", "spread_eV": 0.28, "spread_as_percent_of_the_mean_size": 5}}, "explaining_quantities": {"about": "These are for the first supercell, and the charges that came out stable, except those whose energy is only an estimate. Each functional relaxes from the last one's structure, and stops once it's predicted to gain under 8 meV more (16 in r²SCAN, after its first step), so distances may be a few hundredths of an Å off its own minimum, or still the last one's. One k-point can split bonds that should be equal, by as much as 6% for a soft centre in a narrow gap, and so a splitting of that size doesn't show a real distortion. A guest's move off its site may be false too. Orbitals are Kohn–Sham ones at the supercell's one k-point, which misses the band edges, and count from that functional's own valence-band top with no correction for the cell's charge, so they aren't transition levels. The nearest atoms needn't all be bonded.", "host_band_edges_on_r²SCAN's_structure_with_the_mean_potentials_aligned": {"r²SCAN": {"valence_band_top_eV": 0.0, "conduction_band_bottom_eV": 4.9}, "HSE06": {"valence_band_top_eV": -0.73, "conduction_band_bottom_eV": 5.36}}, "host_static_permittivity_in_r²SCAN_principal_values": [19.2, 22.0, 23.7], "r²SCAN": {"moments_and_shares": "within VASP's atomic spheres", "nearest_atoms_of_the_replaced_atom_Å": {"O": [2.03, 2.11, 2.13, 2.13, 2.23, 2.26]}, "by_charge": {"+1": {"nearest_atoms_Å": {"O": [2.07, 2.09, 2.17, 2.17, 2.3, 2.3, 3.09]}, "guest_off_its_site_Å": 0.14, "largest_move_of_a_host_atom_Å": 0.92, "the_cell's_moment_μB": 0, "highest_filled_orbital": {"eV": -0.08, "percent_on_the_guest": 0}, "lowest_empty_orbital": {"eV": 3.51, "percent_on_the_guest": 3}}, "0": {"nearest_atoms_Å": {"O": [2.13, 2.13, 2.2, 2.22, 2.22, 2.23, 2.39]}, "guest_off_its_site_Å": 0.09, "largest_move_of_a_host_atom_Å": 0.13, "percent_of_the_trapped_carrier_on_the_guest": 0}, "-1": {"nearest_atoms_Å": {"O": [2.08, 2.15, 2.21, 2.22, 2.25, 2.29, 2.39]}, "guest_off_its_site_Å": 0.05, "largest_move_of_a_host_atom_Å": 0.14, "the_cell's_moment_μB": 0, "highest_filled_orbital": {"eV": -0.07, "percent_on_the_guest": 0}, "lowest_empty_orbital": {"eV": 5.0, "percent_on_the_guest": 4}}, "-3": {"is_settled": false, "nearest_atoms_Å": {"O": [2.17, 2.3, 2.34, 2.46, 2.46, 2.64, 2.79]}, "guest_off_its_site_Å": 0.21, "largest_move_of_a_host_atom_Å": 0.76, "the_cell's_moment_μB": 0, "highest_filled_orbital": {"eV": 3.29, "percent_on_the_guest": 37}, "lowest_empty_orbital": {"eV": 4.96, "percent_on_the_guest": 5}}}}, "HSE06": {"moments_and_shares": "Hirshfeld's and Voronoi's, in our DFT code", "nearest_atoms_of_the_replaced_atom_Å": {"O": [2.03, 2.11, 2.13, 2.13, 2.23, 2.25]}, "by_charge": {"+1": {"is_settled": false, "nearest_atoms_Å": {"O": [2.06, 2.08, 2.15, 2.16, 2.29, 2.29, 3.09]}, "guest_off_its_site_Å": 0.15, "largest_move_of_a_host_atom_Å": 0.94, "the_cell's_moment_μB": 0, "highest_filled_orbital": {"eV": -0.07, "percent_on_the_guest": 0}, "lowest_empty_orbital": {"eV": 5.27, "percent_on_the_guest": 5}}, "-1": {"is_settled": false, "nearest_atoms_Å": {"O": [2.08, 2.19, 2.2, 2.25, 2.28, 2.39]}, "guest_off_its_site_Å": 0.06, "largest_move_of_a_host_atom_Å": 0.13, "the_cell's_moment_μB": 0, "highest_filled_orbital": {"eV": -0.06, "percent_on_the_guest": 0}, "lowest_empty_orbital": {"eV": 6.19, "percent_on_the_guest": 2}}, "-3": {"is_settled": false, "nearest_atoms_Å": {"O": [2.29, 2.31, 2.45, 2.45, 2.65, 2.84]}, "guest_off_its_site_Å": 0.23, "largest_move_of_a_host_atom_Å": 0.81, "the_cell's_moment_μB": 0, "highest_filled_orbital": {"eV": 3.73, "percent_on_the_guest": 33}, "lowest_empty_orbital": {"eV": 6.13, "percent_on_the_guest": 5}}}}, "DD-RSH-CAM": {"moments_and_shares": "Hirshfeld's and Voronoi's, in our DFT code", "nearest_atoms_of_the_replaced_atom_Å": {"O": [2.03, 2.11, 2.12, 2.13, 2.23, 2.27]}, "by_charge": {"+1": {"is_settled": false, "nearest_atoms_Å": {"O": [2.06, 2.07, 2.15, 2.15, 2.29, 2.29, 3.06]}, "guest_off_its_site_Å": 0.16, "largest_move_of_a_host_atom_Å": 0.96, "the_cell's_moment_μB": 0, "highest_filled_orbital": {"eV": -0.08, "percent_on_the_guest": 0}, "lowest_empty_orbital": {"eV": 6.47, "percent_on_the_guest": 7}}, "-1": {"is_settled": false, "nearest_atoms_Å": {"O": [2.08, 2.19, 2.2, 2.24, 2.28, 2.4]}, "guest_off_its_site_Å": 0.05, "largest_move_of_a_host_atom_Å": 0.13, "the_cell's_moment_μB": 0, "highest_filled_orbital": {"eV": -0.06, "percent_on_the_guest": 0}, "lowest_empty_orbital": {"eV": 7.22, "percent_on_the_guest": 2}}, "-3": {"is_settled": false, "nearest_atoms_Å": {"O": [2.29, 2.31, 2.41, 2.45, 2.7, 2.87]}, "guest_off_its_site_Å": 0.2, "largest_move_of_a_host_atom_Å": 0.82, "the_cell's_moment_μB": 0, "highest_filled_orbital": {"eV": 4.11, "percent_on_the_guest": 34}, "lowest_empty_orbital": {"eV": 7.14, "percent_on_the_guest": 6}}}}}, "structure": {"host": {"relaxed_in": "r²SCAN", "relaxed_by": "our DFT code", "cell": {"a": 5.246, "b": 5.03, "c": 5.059}, "sites": [["Hf", "4a", 0.0325, 0.2329, 0], ["O", "4a", 0.1329, 0.4299, 0.3604], ["O", "4a", 0.2322, 0.9611, 0.75]], "starting_structure": "a calculated one from the Materials Project"}, "defect_in_r²SCAN": {"supercell_vectors_Å": [[10.492, 0.0, 0.0], [5.246, -10.06, 0.0], [5.246, 0.0, -10.118]], "the_16_nearest_atoms_from_the_guest_by_charge_Å": {"+1": [["O", -0.76, 1.73, -0.84], ["O", -1.33, -1.01, 1.25], ["O", 0.77, 1.14, 1.67], ["O", 1.23, -1.16, -1.35], ["O", 1.37, -1.37, 1.24], ["O", -1.54, -1.03, -1.36], ["O", -1.94, 1.68, 1.72], ["O", 2.77, 1.18, -0.92], ["Hf", -0.2, -2.32, 2.48], ["Hf", 2.4, 0.05, 2.46], ["Hf", -2.5, -2.37, -0.05], ["Hf", -0.21, -2.29, -2.56], ["O", -0.72, -3.31, -0.77], ["O", 0.74, 1.03, -3.28], ["Hf", 2.73, -2.29, -0.06], ["Hf", -2.49, 2.7, -0.06]], "0": [["O", -1.46, -0.97, 1.21], ["O", -0.97, 1.71, -0.84], ["O", 1.72, 1.09, -0.83], ["O", 0.52, 1.07, 1.87], ["O", 1.07, -1.39, -1.37], ["O", 1.24, -1.37, 1.25], ["O", -1.67, -0.99, -1.38], ["O", -2.12, 1.75, 1.74], ["Hf", 2.24, 0.05, 2.48], ["Hf", -0.38, -2.29, 2.47], ["Hf", 2.23, 0.05, -2.59], ["Hf", 2.59, -2.29, -0.07], ["Hf", -0.38, -2.28, -2.59], ["Hf", -2.66, -2.29, -0.07], ["O", -0.91, -3.3, -0.79], ["O", 0.5, 1.07, -3.35]], "-1": [["O", -0.9, 1.71, -0.79], ["O", -1.41, -1.04, 1.23], ["O", 1.79, 1.0, -0.81], ["O", 0.57, 0.98, 1.91], ["O", 1.09, -1.45, -1.33], ["O", 1.26, -1.43, 1.27], ["O", -1.64, -1.09, -1.35], ["O", -2.08, 1.65, 1.77], ["Hf", 2.28, -0.04, 2.5], ["Hf", 2.27, -0.04, -2.56], ["Hf", -0.33, -2.37, 2.48], ["O", 0.54, 0.97, -3.31], ["Hf", -0.33, -2.37, -2.55], ["Hf", 2.62, -2.37, -0.05], ["Hf", -2.62, -2.38, -0.04], ["O", -0.87, -3.4, -0.76]], "-3, not settled": [["O", -0.82, 1.94, -0.53], ["O", -1.44, -1.03, 1.47], ["O", 2.0, 1.07, -0.58], ["O", 1.34, -1.44, 1.47], ["O", 0.62, 1.01, 2.16], ["O", -1.89, -1.35, -1.26], ["O", 1.6, -1.87, -1.32], ["Hf", -0.24, -2.23, -2.2], ["Hf", 2.28, -0.03, -2.26], ["O", -2.03, 1.71, 2.01], ["O", 0.63, 1.11, -3.15], ["O", -0.74, -3.32, -0.43], ["Hf", -0.28, -2.31, 2.67], ["Hf", 2.3, -0.01, 2.7], ["O", -3.38, 0.98, -0.5], ["Hf", -2.63, -2.38, 0.25]]}}}, "notes": {"on all the methods": ["Charges from +1 to −3 were calculated, in a supercell of 96 atoms whose images lie 10.5 Å apart. There, at one mean-value k-point, away from Γ, VASP relaxed 95 defect structures with PBEsol, and then, with r²SCAN, the best at each charge that the defect held. A relaxation stops, often at its first step in the second functional, once it is predicted to gain under 4 meV more in the first or 8 meV in the second (16 after its first step), and that gain is counted. One that runs out of steps may have up to 50 meV left. The size correction (after Kumagai and Oba) uses a static permittivity of 19 to 24 by axis. Of the structures in PBEsol, 32 began from random distortions, at charges of +1, −1, −2 and −3, and eleven of these came to no usable end. Where PBEsol left other forms near the best there, the lowest few were relaxed in r²SCAN too. Next, one in PBEsol began from the best structure of a nearby charge. Last, at +1, 16 in PBEsol began with two of the host's O atoms joined. That stage found no clearly lower state that is counted. After all that, one more structure was supplied, since other runs of ours suggested a lower state or a further stable charge. At +1 there was one from a separate search of ours for the same defect, in r²SCAN and HSE06, whose moves of the atoms were copied from a wider supercell. That one was relaxed in r²SCAN in the first supercell and, if it was sound there, in the larger one, which decides. That lowered r²SCAN's own state by 0.26 eV at +1. No such find was supplied at other charges, whose changes in the larger supercell stay as they were.", "This In has no valence electron left to give once the defect's charge is −1, so at +1 the further holes are on the host's atoms.", "Only the nearest neighbours are listed, so longer bonds may be left out.", "Every value leaves out spin–orbit coupling, which in r²SCAN narrows the host's gap by 0.05 eV (1%).", "The host was relaxed with its symmetry kept. On a coarser k-mesh that both codes took, VASP's gap with the supercell's PAW files differs from our DFT code's in HSE06 by −0.092 eV (−1.5%), and in DD-RSH-CAM by −0.169 eV (−2.4%). The conduction-band bottom is set by our DFT code's gap, so depths below it from VASP's cells would change by as much against VASP's own.", "DD-RSH-CAM's share of exact exchange comes from the electronic permittivity in r²SCAN, and wasn't made self-consistent. Fitted to the screening in the random-phase approximation on r²SCAN's bands, its inverse range is 1.53 Å⁻¹.", "The search can still miss a lower structure. In 91 settled defects of a random sample, twelve further random starting structures at each charge that they held lowered the least energy at some Fermi level by over 0.1 eV in 11, in r²SCAN's first supercell. The median of those falls was 0.4 eV (17% of the gap), and the largest 1.9 eV. Counting unstable charges too, 27 of 424 states fell by over 0.1 eV. This record's values include no such further random structures.", "To scale any error here, 0.1 eV is 1.6% of this crystal's gap in HSE06. The tests and other runs of ours that the methods' notes cite mostly used earlier builds of the programs."], "on r²SCAN": ["Aligned by the mean electrostatic potential, HSE06's valence-band top lies 0.73 eV below r²SCAN's, and its conduction-band bottom 0.46 eV above r²SCAN's, whose gap is 4.90 eV with the supercell's settings. Unless it is said below, a deep level stays put while those edges move, so its depth changes by that edge's shift.", "With r²SCAN, VASP also relaxed the states that are stable or nearly so in a larger supercell, of 192 atoms whose images lie 14.3 Å apart, and corrected them likewise. That changed their energies by −0.04 eV at +1, +0.01 eV at 0 with the hole trapped, −0.01 eV at −1, −0.01 eV at −2 and −0.18 eV at −3. The results include those changes, while the structures and the relaxation that follows a capture are the first cell's. Any other charge takes the change of the nearest one that was repeated without a trapped carrier. Counting from the valence-band top, the first cell alone gave (+1/0) at 0.66 eV; (0/−1) at 0.84 eV; (−1/−3) at 5.60 eV. Not all of that is settled.", "At the level (0/−1) the hole is localised on a single O (one with 2 Hf and 1 In neighbours). Its energy is taken from the orbital that it empties, in the distorted cell with that orbital filled, since r²SCAN would spread it out, and moves with the valence-band top from r²SCAN to HSE06.", "At a charge of −1, it has 7 O at 2.08 to 2.39 Å, where Hf had 7 O at 2.03 to 2.24 Å. At a charge of +1, it has 6 O at 2.07 to 2.30 Å, where Hf had 7 O at 2.03 to 2.24 Å (of which 1 O is now 3.15 Å away), and one O atom has moved 0.9 Å away from the defect's site, and two O have formed a bond of 1.49 Å. At a charge of −3, it has 6 O at 2.17 to 2.64 Å, where Hf had 7 O at 2.03 to 2.24 Å (of which 1 O is now 2.79 Å away), and one O atom has moved 0.8 Å away from the defect's site. At a charge of 0 the defect has the localised hole. 68% of its orbital is on one O, with 13% on another O nearby. The first O's 2 bonds to Hf, of 2.08 Å, lengthen by 0.14 Å, and its bond to In, of 2.08 Å, lengthens by 0.05 Å.", "At a charge of 0 the defect can capture an electron from the conduction-band bottom, which frees 5.26 eV. The atoms then move, by 2.8 amu^½ Å in mass-weighted distance, and give 1.10 eV to phonons, so the emission peaks at 4.16 eV. Of that relaxation, 0.32 eV is the correction for the cell's size, mostly for the ions' polarisation beyond it. The motion and its forces are only those within the cell. By the forces that set off that motion, the phonons' mean energy is 50 meV, and so the Huang–Rhys factor is 22. That makes the band 0.55 eV wide at half its height in the cold, and 0.64 eV at 300 K. The two states' parabolas cross 3.9 eV up, which is the classical barrier to capture without light. Any error in HSE06's gap passes into these energies. Stiff modes rule the phonons' mean energy, so the Huang–Rhys factor is a lower bound. The electron is taken from its band's edge, though by this method it first traps itself in this crystal, by 0.36 eV, which would lower the zero-phonon line by as much. In our tests of an earlier version of this method in GaN, emission peaks were 0.15 to 0.9 eV too low, or 4 to 26% of its gap.", "At a charge of −3, but for the move of the conduction-band bottom to HSE06's, electrons are bound hardly more deeply than in the perfect crystal, if at all, and may lie on the host. So that charge isn't counted. By this method a hole also traps itself in the perfect crystal, by 0.57 eV, so no more than the rest of its depth binds it to the defect. Whether a charge more negative than −1 is stable isn't known, since that turns on an energy that this method can't give.", "These numbers aren't settled, and are only for information. With the Fermi level at the valence-band top, the formation energy came out at 8.66 eV at a charge of −2 and 13.85 eV at −3. Counted from the valence-band top, the runs put the level (−1/−3) at 5.51 eV.", "O₂ is taken as no richer than at 1000 K and 1 bar, and all else is at 0 K. With the Fermi level less than 3.26 eV below the conduction-band bottom its energy is below zero, so it would form until it had pushed the Fermi level back.", "By this method, the last hole at a charge of +1 is bound hardly more deeply, if at all, than one that traps itself in the perfect crystal, which gains 0.57 eV with its self-interaction avoided. So it may belong or pass to the host, and that charge may not be stable. The charge 0 is stable by only 0.06 eV, which is within this method's error, so it may not be stable at all. HSE06 often makes so wide a gap too narrow, by a few tenths of an eV or, in the widest, by over 2 eV, so levels may lie further from one edge or both than is given, and one just inside the true gap may be missed. The edges' error also passes into the formation energies of charged states, and of those with a shallow or localised carrier.", "The chemical potentials rest on energies at 0 K in r²SCAN, by our DFT code, of the elements, the host and any competing phases, each relaxed within its symmetry and searched for lower magnetic states in small cells. Those phases were picked from lists of known and predicted crystals by earlier calculations and learned potentials' estimates, so one may have been missed. Unmeasured cells that seem to be only the host with a little of the guest weren't counted.", "Between the charges +1 and −1 this In's Bader charge changes by only 0.03 e, so the carriers that make that difference probably lie mostly on the host's atoms."], "on HSE06": ["Our DFT code then relaxed the perfect cell and six of the defect's structures in HSE06, on the same lattice. The perfect cell's atoms moved by up to 0.01 Å, which gained 0.01 eV, and the defect's structures were given the same moves beforehand. The valence-band top and the gap of 6.09 eV are HSE06's by our DFT code for the crystal's own cell, whose atoms were relaxed likewise, but on a k-mesh and with its symmetry kept. That widened the gap by 0.01 eV.", "The study in r²SCAN has these doubts. At a charge of −3, but for the move of the conduction-band bottom to HSE06's, electrons are bound hardly more deeply than in the perfect crystal, if at all, and may lie on the host. So that charge isn't counted. By this method a hole also traps itself in the perfect crystal, by 0.57 eV, so no more than the rest of its depth binds it to the defect. Whether a charge more negative than −1 is stable isn't known, since that turns on an energy that this method can't give. The hybrid started only from what was supplied, and from that study's structures, so a level beside a charge of −3 isn't settled here either.", "At each structure's end our DFT code searched for a lower electronic state, with the net spin free. The atoms were held in that search, so it can miss a state that is lower only once they have moved. For the states that count it found none more than 0.03 eV lower.", "Last, this hybrid relaxed the defect straight from each supplied structure. At +1 that gave the state that counts, whose gain on relaxing is from there.", "With r²SCAN, VASP also relaxed the states that are stable or nearly so in a larger supercell, of 192 atoms whose images lie 14.3 Å apart, and corrected them likewise. That changed their energies by −0.04 eV at +1, +0.01 eV at 0, −0.01 eV at −1, −0.01 eV at −2 and −0.18 eV at −3. HSE06 wasn't run in that cell, and its energies at those charges are given the same changes. Any other charge takes the change of the nearest one that was repeated without a trapped carrier. Where its own hole is spread and not trapped, that state takes the change of the one without it.", "As the Fermi level rises through the gap, the defect's charge seems to go from +1 to −1, then −3. (+1/−1) lies 0.94 eV above the valence-band top and 5.16 eV below the conduction-band bottom. It takes more than one electron at once (negative U), and there the charge 0 lies 0.35 eV higher. (−1/−3) isn't settled, and came out 5.67 eV above the valence-band top and 0.42 eV below the conduction-band bottom. It takes more than one electron at once (negative U), and there the charge −2 lies 0.41 eV higher.", "Counting from the valence-band top, the study from r²SCAN's energies, in HSE06's gap of 6.08 eV on r²SCAN's structure, has (+1/0) at 0.71 eV; (0/−1) at 0.83 eV; (−1/−3) at 5.52 eV. That study's energy at a charge of 0 isn't plain r²SCAN's, whose self-interaction tends to spread a carrier. The trapped hole's energy is taken from its orbital, as calculated in the same structure without that carrier. Not all of that study's levels are settled.", "At a charge of −1, it has 7 O at 2.08 to 2.39 Å, where Hf had 7 O at 2.03 to 2.24 Å. At a charge of +1, it has 6 O at 2.06 to 2.29 Å, where Hf had 7 O at 2.03 to 2.24 Å (of which 1 O is now 3.17 Å away), and one O atom has moved 0.9 Å away from the defect's site, and two O have formed a bond of 1.46 Å.", "The defect's own relaxation in HSE06 gained 0.36 eV at +1, 0.02 eV at 0, 0.01 eV at −1, 0.02 eV at −2 and 0.04 eV at −3. With self-interaction taken out, the study in r²SCAN traps a hole 0.83 eV from the valence-band top, at a charge of 0. Methods can differ by half an eV or more on such a carrier, even on one structure.", "The following capture's numbers are only for information, and aren't settled, since one of its two states isn't counted as stable. At a charge of 0 the defect can capture an electron from the conduction-band bottom, which frees 5.51 eV. The atoms then move, by 3.0 amu^½ Å in mass-weighted distance, and give 1.30 eV to phonons, so the emission peaks at 4.20 eV. Of that relaxation, 0.33 eV is the correction for the cell's size, mostly for the ions' polarisation beyond it. The motion and its forces are only those within the cell. By the forces that set off that motion, the phonons' mean energy is 51 meV, and so the Huang–Rhys factor is 25. That makes the band 0.61 eV wide at half its height in the cold, and 0.70 eV at 300 K. The two states' parabolas cross 3.4 eV up, which is the classical barrier to capture without light. Any error in HSE06's gap passes into these energies. This capture is at the level (0/−1), 0.59 eV above the valence-band top and 5.51 eV below the conduction-band bottom. That isn't among the levels above, since the state at a charge of 0 misses being stable by 0.35 eV where it comes nearest. In that state, with one unpaired electron and 74% of the atoms' spin on one O, it has 7 O at 2.11 to 2.37 Å, where Hf had 7 O at 2.03 to 2.24 Å.", "HSE06 often makes so wide a gap too narrow, by a few tenths of an eV or, in the widest, by over 2 eV, so levels may lie further from one edge or both than is given, and one just inside the true gap may be missed."], "on DD-RSH-CAM": ["Our DFT code then relaxed the perfect cell and six of the defect's structures in DD-RSH-CAM, on the same lattice. The perfect cell's atoms moved by up to 0.01 Å, which gained 0.03 eV, and the defect's structures were given the same moves beforehand. The valence-band top and the gap of 7.12 eV are DD-RSH-CAM's by our DFT code for the crystal's own cell, whose atoms were relaxed likewise, but on a k-mesh and with its symmetry kept. That widened the gap by 0.03 eV. DD-RSH-CAM's share of exact exchange falls from 100% at short range to 21% at long range, which is the inverse of the crystal's electronic permittivity, and is half way between at 0.3 Å. Where a band edge is made of d levels whose shell isn't full, DD-RSH-CAM's gap can be far too wide: by 1 to 3 eV in the monoxides from MnO to NiO (Liu et al., 2020, J. Phys.: Condens. Matter 32, 015502). In our tests it is 0.7 eV too wide in TiO₂, whose shell is empty, and in LiCoO₂, whose cobalt has no moment, it is 6.5 eV where HSE06 gives 4.2.", "The study in r²SCAN has these doubts. At a charge of −3, but for the move of the conduction-band bottom to HSE06's, electrons are bound hardly more deeply than in the perfect crystal, if at all, and may lie on the host. So that charge isn't counted. By this method a hole also traps itself in the perfect crystal, by 0.57 eV, so no more than the rest of its depth binds it to the defect. Whether a charge more negative than −1 is stable isn't known, since that turns on an energy that this method can't give. The hybrid started only from what was supplied, and from that study's structures, so a level beside a charge of −3 isn't settled here either.", "At each structure's end our DFT code searched for a lower electronic state, with the net spin free. The atoms were held in that search, so it can miss a state that is lower only once they have moved. For the states that count it found none more than 0.03 eV lower.", "Last, this hybrid relaxed the defect straight from each supplied structure. At +1 that gave the state that counts, whose gain on relaxing is from there.", "With r²SCAN, VASP also relaxed the states that are stable or nearly so in a larger supercell, of 192 atoms whose images lie 14.3 Å apart, and corrected them likewise. That changed their energies by −0.04 eV at +1, +0.01 eV at 0, −0.01 eV at −1, −0.01 eV at −2 and −0.18 eV at −3. DD-RSH-CAM wasn't run in that cell, and its energies at those charges are given the same changes. Any other charge takes the change of the nearest one that was repeated without a trapped carrier. Where its own hole is spread and not trapped, that state takes the change of the one without it.", "As the Fermi level rises through the gap, the defect's charge seems to go from +1 to −1, then −3. (+1/−1) lies 1.64 eV above the valence-band top and 5.48 eV below the conduction-band bottom. It takes more than one electron at once (negative U), and there the charge 0 lies 0.20 eV higher. (−1/−3) isn't settled, and came out 6.38 eV above the valence-band top and 0.74 eV below the conduction-band bottom. It takes more than one electron at once (negative U), and there the charge −2 lies 0.42 eV higher.", "Counting from the valence-band top, the study from r²SCAN's energies, in HSE06's gap of 6.1 eV, has (+1/0) at 0.71 eV; (0/−1) at 0.83 eV; (−1/−3) at 5.52 eV. That puts (+1/0) 5.38 eV, (0/−1) 5.26 eV and (−1/−3) 0.57 eV below HSE06's conduction-band bottom. That study's energy at a charge of 0 isn't plain r²SCAN's, whose self-interaction tends to spread a carrier. The trapped hole's energy is taken from its orbital, as calculated in the same structure without that carrier. Not all of that study's levels are settled.", "At a charge of −1, it has 7 O at 2.08 to 2.40 Å, where Hf had 7 O at 2.03 to 2.25 Å. At a charge of +1, it has 6 O at 2.06 to 2.29 Å, where Hf had 7 O at 2.03 to 2.25 Å (of which 1 O is now 3.20 Å away), and one O atom has moved 1.0 Å away from the defect's site, and two O have formed a bond of 1.44 Å.", "The defect's own relaxation in DD-RSH-CAM gained 0.36 eV at +1, 0.05 eV at 0, 0.01 eV at −1, 0.02 eV at −2 and 0.03 eV at −3. With self-interaction taken out, the study in r²SCAN traps a hole 0.83 eV from the valence-band top, at a charge of 0. Methods can differ by half an eV or more on such a carrier, even on one structure.", "The following capture's numbers are only for information, and aren't settled, since one of its two states isn't counted as stable. At a charge of 0 the defect can capture an electron from the conduction-band bottom, which frees 5.68 eV. The atoms then move, by 3.2 amu^½ Å in mass-weighted distance, and give 1.36 eV to phonons, so the emission peaks at 4.32 eV. Of that relaxation, 0.33 eV is the correction for the cell's size, mostly for the ions' polarisation beyond it. The motion and its forces are only those within the cell. By the forces that set off that motion, the phonons' mean energy is 50 meV, and so the Huang–Rhys factor is 27. That makes the band 0.61 eV wide at half its height in the cold, and 0.71 eV at 300 K. The two states' parabolas cross 3.4 eV up, which is the classical barrier to capture without light. Any error in DD-RSH-CAM's gap passes into these energies. This capture is at the level (0/−1), 1.44 eV above the valence-band top and 5.68 eV below the conduction-band bottom. That isn't among the levels above, since the state at a charge of 0 misses being stable by 0.20 eV where it comes nearest. In that state, with one unpaired electron and 83% of the atoms' spin on one O, it has 7 O at 2.11 to 2.39 Å, where Hf had 7 O at 2.03 to 2.25 Å."]}, "run_times": ["HSE06 single point, with a search for lower states, in our DFT code (96 atoms): 877 s on 8 vCPUs (AMD EPYC).", "HSE06 relaxation, with a search for lower states, in our DFT code (96 atoms): 593 s on 8 vCPUs (AMD EPYC).", "HSE06 band edges of the host in our DFT code (12 atoms): 23 s on 16 vCPUs (AMD EPYC).", "HSE06 relaxation of the host's own cell in our DFT code (12 atoms): 108 s on 8 vCPUs (Intel Xeon).", "HSE06 band edges of the host in our DFT code (12 atoms): 85 s on 8 vCPUs (Intel Xeon).", "HSE06 relaxation, with a search for lower states, in our DFT code, 5 runs (96 atoms): 22 to 30 s each on one H200.", "DD-RSH-CAM single point, with a search for lower states, in our DFT code (96 atoms): 1,168 s on 8 vCPUs (AMD EPYC).", "DD-RSH-CAM relaxation, with a search for lower states, in our DFT code (96 atoms): 1,048 s on 8 vCPUs (AMD EPYC).", "DD-RSH-CAM band edges of the host in our DFT code (12 atoms): 36 s on 16 vCPUs (AMD EPYC).", "DD-RSH-CAM relaxation of the host's own cell in our DFT code (12 atoms): 129 s on 8 vCPUs (AMD EPYC).", "DD-RSH-CAM band edges of the host in our DFT code (12 atoms): 186 s on 8 vCPUs (Intel Xeon).", "DD-RSH-CAM relaxation, with a search for lower states, in our DFT code, 5 runs (96 atoms): 37 to 56 s each on one H200.", "HSE06 relaxation, with a search for lower states, in our DFT code (96 atoms): 27 s on one H100.", "HSE06 single point, with a search for lower states, in our DFT code (96 atoms): 13 s on one H200.", "DD-RSH-CAM relaxation, with a search for lower states, in our DFT code (96 atoms): 46 s on one H100.", "DD-RSH-CAM single point, with a search for lower states, in our DFT code (96 atoms): 15 s on one H200.", "HSE06 single point of a reference in our DFT code, 2 runs (1 to 2 atoms): 26 to 61 s each on 8 vCPUs (AMD EPYC).", "r²SCAN single point, with a search for lower states, in our DFT code, 5 runs (96 atoms): 81 to 210 s each on 8 vCPUs (AMD EPYC, AMD EPYC 9755, Intel Xeon).", "r²SCAN single point of a reference in our DFT code, 2 runs (1 to 2 atoms): 4 to 7 s each on 8 vCPUs (AMD EPYC)."]}